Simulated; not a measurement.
{"formula": "BeSb2F12", "space_group": "P1", "property": "Mössbauer parameters", "of": {"nucleus": "121Sb"}, "method": {"name": "r²SCAN+rVV10", "program": "dft", "known_error": "In our tests its isomer shifts missed 16 measured ones by 0.5 mm/s on average, and its quadrupole couplings missed 83 measured ones of various elements, three of them Sb's, by 10% in the median."}, "notes": ["The parameters are for atoms at rest. Velocities are for the γ ray of 37.13 keV. The coupling is eQVzz, for the ground level's tabulated quadrupole moment Q of −543 mb (Stone, IAEA, INDC(NDS)-0833, 2021). A site's number counts its element's sites in the structure's order.", "The isomer shift is against InSb, from the density at the nucleus by a straight line that is fitted to the measured shifts of 16 sites. In our tests that line put InSb itself at +0.47 mm/s, and not at zero. How well it ranks similar crystals hasn't been tested.", "Spin–orbit coupling is left out, which can move the gradients at and beside Sb. In our tests it moved some heavy elements' by next to nothing, and Bi's in Bi₂Se₃ by over half.", "Where the asymmetry is near 1, the signs and Vzz's axis say little.", "The remaining notes are on the crystal's structure and ground state.", "The gap of a halide in r²SCAN+rVV10 is typically 25 to 35% too narrow, by our tests."], "structure": {"cell": {"a": 4.866, "b": 4.816, "c": 8.459, "alpha": 74.2, "beta": 83.88, "gamma": 79.77}, "sites": [["Be", "1a", 0, 0, 0], ["Sb", "1a", 0.0367, 0.3483, 0.2819], ["Sb", "1a", 0.5714, 0.8674, 0.7545], ["F", "1a", 0.1362, 0.7248, 0.1306], ["F", "1a", 0.1566, 0.4326, 0.4611], ["F", "1a", 0.2109, 0.0624, 0.8441], ["F", "1a", 0.388, 0.1717, 0.2199], ["F", "1a", 0.4088, 0.8413, 0.5725], ["F", "1a", 0.4577, 0.5321, 0.896], ["F", "1a", 0.656, 0.2387, 0.6533], ["F", "1a", 0.6831, 0.5694, 0.2825], ["F", "1a", 0.7206, 0.9333, 0.9537], ["F", "1a", 0.9101, -0.0005, 0.3907], ["F", "1a", 0.9388, 0.273, 0.0709], ["F", "1a", 0.9299, 0.6699, 0.7257]], "relaxed_in": "r²SCAN+rVV10", "starting_structure": "a guess, made by putting other elements into another crystal's structure, and relaxing or resizing it with learned potentials"}, "values": {"sites": {"Sb1": {"isomer_shift_mm_per_s": 9.52, "quadrupole_coupling_mm_per_s": 5.38, "Vzz_1e21_V_per_m2": -12.3, "asymmetry": 0.72, "Vzz_axis": "towards a neighbouring F"}, "Sb2": {"isomer_shift_mm_per_s": 9.57, "quadrupole_coupling_mm_per_s": -5.11, "Vzz_1e21_V_per_m2": 11.7, "asymmetry": 0.96, "Vzz_axis": "at 55° to its shortest bond (to F)"}}, "mean_isomer_shift_mm_per_s": 9.54}, "ground_state": {"method": "r²SCAN+rVV10", "program": "dft", "energy_above_hull_meV_per_atom": 0, "magnetic_order": "none"}, "notes_on_the_results": {"notes": ["By Löwdin's projections, Sb1's valence shell holds 0.88 s and 1.45 p electrons, of which the p orbital along the axis of Vzz holds 0.48 electrons, and the two across it 0.48 each on average; Sb2's valence shell holds 0.88 s and 1.45 p electrons, of which the p orbital along the axis of Vzz holds 0.48 electrons, and the two across it 0.49 each on average. These counts move charge from anions to cations, so they compare only between sites with like neighbours, and to about 0.03 electron. In our tests an imbalance of under 0.2 electron followed the gradient poorly. In a few test crystals an s electron was worth about −19 mm/s of shift, and a p electron +1."]}, "run_times": {"this_property": ["r²SCAN+rVV10 single point with electric field gradients (15 atoms, 224 k-points): 16 s on 16 vCPUs (Intel Xeon).", "r²SCAN+rVV10 single point (15 atoms, 224 k-points): 31 s on 16 vCPUs (Intel Xeon).", "Together these used 13 vCPU-minutes."]}}